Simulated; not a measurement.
{"formula": "Ti4VIr3", "space_group": "Pmmm", "property": "relaxed structure and formation energy", "method": {"name": "r²SCAN", "program": "dft", "known_error": "On magnetic metals in our tests, it missed measured formation enthalpies by 0.08 eV per atom and volumes by 2% on average. Its competing phases and elements may have used any of our builds. Put on one zero, their energies agreed within 0.13 meV per atom in nine of ten, but about one magnetic run in fifty ended in another state."}, "notes": ["A learned potential took the relaxation's first steps, and DFT finished it. No distortion of lower symmetry was looked for, except any that an order of spins or orbitals brings, so the crystal may be unstable against one.", "The values with spin–orbit coupling rest on a further run, with no atom moved and the spins started along c. All the others leave it out.", "The hull is built from a list of measured and predicted phases of these elements, in the same method. Most of those were relaxed by a learned potential and then loosely by DFT, which in a few left the potential's cell as it was.", "In our tests the cohesive energies of 22 transition metals missed by 0.4 eV per atom on average, and a compound carries its elements' errors in proportion.", "The states at the Fermi level are averaged over about 0.1 eV.", "A label such as Ti1 counts that element's sites, in the structure's order.", "The formation energy is relative to ω-Ti (lower in r²SCAN than its usual form), bcc V and fcc Ir.", "r²SCAN can give a metal moments that are too large, or that the real one lacks, and can choose the wrong order."], "caution": "Some of these results are doubtful; see the notes after them.", "structure": {"cell": {"a": 3.084, "b": 4.386, "c": 8.708}, "sites": [["Ti", "1a", 0, 0, 0], ["Ti", "1c", 0, 0, 0.5], ["Ti", "2r", 0, 0.5, 0.2425], ["V", "1f", 0.5, 0.5, 0], ["Ir", "1h", 0.5, 0.5, 0.5], ["Ir", "2s", 0.5, 0, 0.2526]], "relaxed_in": "r²SCAN", "before_relaxation": {"source": "a calculated one from the Alexandria database", "space_group": "Pmmm", "cell": {"a": 3.166, "b": 4.355, "c": 8.68}, "sites": [["Ti", "1a", 0, 0, 0], ["Ti", "1c", 0, 0, 0.5], ["Ti", "2r", 0, 0.5, 0.2449], ["V", "1f", 0.5, 0.5, 0], ["Ir", "1h", 0.5, 0.5, 0.5], ["Ir", "2s", 0.5, 0, 0.2526]]}}, "values": {"formation_energy_eV_per_atom": -0.797, "energy_above_hull_meV_per_atom": 42, "cohesive_energy_eV_per_atom": 6.39, "band_gap_eV": 0.0, "states_at_fermi_level_per_eV_per_atom": 0.52, "unenhanced_sommerfeld_coefficient_mJ_per_K2_per_mol_of_atoms": 1.24, "density_g_per_cm3": 11.55, "volume_Å3_per_atom": 14.72, "magnetic_order": "ferromagnetic", "kind_of_order_is_decided_in_this_method": false, "net_moment_μB_per_formula_unit": 0.43, "formation_energy_with_spin_orbit_eV_per_atom": -0.794, "band_gap_with_spin_orbit_eV": 0.0, "states_at_fermi_level_with_spin_orbit_per_eV_per_atom": 0.54, "dimensions_of_bonding": 3, "is_polar": false, "nearest_neighbours_Å": {"Ti–V": 2.61, "Ti–Ir": 2.65}, "neighbours": {"Ti1": "4 V at 2.68 Å, 4 Ir at 2.69 Å and 6 Ti (4 at 3.04 and 2 at 3.08 Å)", "Ti2": "8 Ir (4 at 2.65 and 4 at 2.68 Å) and 6 Ti (2 at 3.08 and 4 at 3.14 Å)", "Ti3": "2 V at 2.61 Å, 6 Ir (4 at 2.68 and 2 at 2.72 Å) and 6 Ti (2 at 3.04, 2 at 3.08 and 2 at 3.14 Å)", "V": "8 Ti (4 at 2.61 and 4 at 2.68 Å), 2 V at 3.08 Å and 4 Ir at 3.11 Å", "Ir1": "8 Ti (4 at 2.68 and 4 at 2.72 Å) and 6 Ir (4 at 3.07 and 2 at 3.08 Å)", "Ir2": "8 Ti (2 at 2.65, 4 at 2.68 and 2 at 2.69 Å), 4 Ir (2 at 3.07 and 2 at 3.08 Å) and 2 V at 3.11 Å"}, "lowest_mixture_of_other_formulas": [{"formula": "Ti3VIr2", "space_group": "P-3m1", "share_of_atoms": 0.75, "formation_energy_eV_per_atom": -0.799, "structure_is_by_analogy": true}, {"formula": "TiIr", "space_group": "Cmmm", "share_of_atoms": 0.25, "formation_energy_eV_per_atom": -0.957, "structure_is_from": "OQMD"}], "energy_above_that_mixture_meV_per_atom": 42}, "notes_on_the_results": {"notes": ["Another structure of this formula, one built by analogy with a form of Ti₄MoIr₃, in space group I4/mmm, lies 37 meV per atom below the crystal. That structure has a formation energy of −0.834 eV per atom and 14.7 Å³ per atom, and is listed with 8 atoms in its primitive cell. On its own mesh of k-points, that structure's gap is zero in r²SCAN.", "The magnetic order is undecided, since the lowest states are too close to rank with confidence."]}, "run_times": {"relaxation_and_ground_state": ["The learned potential PET-OMat, first guess at the structure, which DFT may not use (8 atoms): 11 s on 4 vCPUs (AMD EPYC).", "r²SCAN single point, 9 runs (8 atoms): from 12 s (378 k-points, light settings) to 31 s (512 k-points, spin-polarised, light settings) on 4 vCPUs (AMD EPYC), summing to 2.7 min.", "r²SCAN single point, 8 runs (spin-polarised): from 14 s (16 atoms, 216 k-points, light settings) to 71 s (32 atoms, 112 k-points, light settings) on 16 vCPUs (AMD EPYC), summing to 4.6 min.", "r²SCAN relaxation (8 atoms, 324 k-points, spin-polarised, 5 steps): 13 s on 16 vCPUs (AMD EPYC).", "r²SCAN single point, 4 runs (16 atoms, spin-polarised, light settings): from 20 s (189 k-points) to 66 s (224 k-points) on 16 vCPUs (AMD EPYC), summing to 3.0 min.", "r²SCAN single point with band energies (8 atoms, 704 k-points, bands at 304 k-points, spin-polarised): 22 s on 16 vCPUs (AMD EPYC).", "r²SCAN single point with density of states (8 atoms, 216 k-points, 1,728-point k-mesh for the density of states, spin-polarised): 15 s on 16 vCPUs (AMD EPYC).", "r²SCAN+SOC single point with density of states (8 atoms, 216 k-points, 1,728-point k-mesh for the density of states): 47 s on 16 vCPUs (AMD EPYC).", "Together these used 2.6 vCPU-hours."]}}